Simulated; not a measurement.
{"material": "amorphous H₅₀B₂₀N₁₈C₁₂ at 2.376 g/cm³", "nominal_atomic_percent": {"B": 20.0, "C": 12.0, "H": 50.0, "N": 18.0}, "how_its_cells_were_made": "Learned potentials (NEPs) cooled 6 melts of about 155 atoms (starting temperature 4000 K) at 35 to 560 K/ps, at the stated density. Of several coolings of each, the amorphous one of lowest energy was annealed by the learned potential PET-MAD. The amorphous ones were 6 from NEP89. VASP, in r²SCAN+rVV10 without spin, then relaxed each glass's atoms at 0 K. Springs hindered gas molecules from forming while it was hot. The density is an input. So fast a quench leaves far more dangling bonds than a real film has, and the composition may really crystallise or unmix.", "remarks": ["Some of these results are doubtful; see the notes after them."], "cell": "Number 4 of 6. One cell's values scatter about the glass's.", "atoms_in_the_cell": {"B": 31, "C": 18, "H": 77, "N": 28}, "structure": {"method": "A learned potential's quench, last relaxed in r²SCAN+rVV10 by our DFT code.", "cubic_cell_side_angstrom": 8.936, "positions_angstrom": {"B": [[1.12, 2.16, 3.52], [3.45, 7.08, 2.16], [6.12, 4.64, 4.42], [2.05, 2.37, 1.64], [0.11, 6.69, 8.05], [6.22, 1.82, 0.72], [7.99, 0.75, 6.64], [3.17, 7.96, 4.27], [1.71, 8.32, 0.76], [6.95, 6.19, 3.33], [0.86, 3.77, 5.65], [4.24, 0.59, 2.24], [8.15, 1.79, 5.0], [2.46, 1.1, 5.61], [7.37, 5.05, 8.92], [7.68, 3.84, 6.71], [6.85, 8.67, 2.17], [4.47, 2.47, 5.17], [8.85, 5.77, 2.12], [2.62, 2.97, 7.32], [3.17, 6.23, 4.51], [1.93, 5.74, 3.13], [6.39, 0.93, 3.37], [3.77, 7.35, 8.62], [0.7, 4.02, 8.31], [2.02, 5.82, 0.58], [1.92, 8.18, 7.32], [0.17, 1.98, 0.88], [6.45, 1.54, 6.82], [7.63, 7.15, 1.01], [7.98, 3.35, 3.78]], "C": [[4.45, 2.98, 1.68], [8.51, 0.25, 5.24], [5.71, 0.81, 1.96], [6.57, 6.57, 6.02], [5.39, 1.33, 5.72], [5.82, 0.28, 4.65], [3.51, 1.79, 1.51], [6.23, 6.18, 4.67], [3.49, 4.15, 7.89], [6.0, 1.05, 8.28], [5.35, 3.23, 0.5], [1.08, 8.88, 2.12], [3.49, 5.8, 3.04], [1.84, 7.12, 4.29], [5.94, 4.67, 0.41], [4.71, 3.27, 8.07], [1.04, 3.23, 0.7], [5.93, 8.51, 8.03]], "H": [[2.66, 3.92, 0.73], [7.38, 6.03, 6.44], [1.45, 0.25, 4.08], [2.68, 2.14, 8.18], [4.4, 2.32, 7.72], [4.73, 0.86, 6.42], [1.94, 1.22, 7.59], [3.74, 4.82, 2.74], [7.77, 3.1, 8.51], [5.5, 5.04, 8.43], [1.79, 5.66, 7.48], [6.45, 4.09, 2.33], [3.13, 5.61, 5.51], [7.61, 2.04, 2.17], [5.73, 6.97, 0.35], [3.85, 3.81, 1.94], [6.3, 2.46, 4.47], [5.07, 2.82, 2.55], [6.6, 4.25, 6.53], [5.22, 5.12, 2.7], [4.94, 1.2, 8.31], [5.23, 6.49, 4.45], [5.5, 3.55, 7.39], [5.19, 8.42, 0.94], [0.3, 8.39, 2.7], [4.18, 4.45, 4.62], [5.59, 6.36, 7.71], [5.56, 5.37, 1.13], [0.62, 2.4, 7.22], [6.86, 7.6, 6.17], [1.37, 7.34, 3.36], [0.25, 8.7, 8.31], [3.97, 4.99, 0.72], [6.53, 8.56, 5.08], [3.01, 3.07, 3.47], [0.06, 5.51, 6.47], [2.74, 1.09, 3.66], [7.53, 0.07, 3.17], [3.66, 4.96, 7.2], [7.96, 8.39, 4.79], [1.16, 7.07, 5.12], [8.44, 5.17, 5.01], [1.89, 7.28, 6.55], [4.23, 0.36, 5.06], [8.77, 6.74, 3.99], [3.68, 1.43, 0.5], [0.66, 0.79, 6.71], [3.81, 6.33, 8.07], [8.31, 0.51, 7.72], [4.62, 6.74, 6.49], [8.24, 3.87, 2.78], [5.4, 8.37, 7.11], [0.56, 8.81, 5.26], [1.46, 5.0, 3.9], [6.88, 0.32, 6.53], [0.66, 3.89, 1.45], [3.47, 0.36, 8.1], [4.02, 7.11, 4.81], [5.59, 7.03, 2.13], [0.3, 1.26, 8.89], [8.7, 8.91, 1.1], [3.59, 8.47, 6.34], [8.87, 6.9, 6.87], [1.78, 4.07, 3.01], [7.36, 0.25, 0.21], [8.68, 6.99, 1.61], [5.13, 8.49, 4.29], [6.87, 8.0, 7.92], [8.1, 5.02, 1.48], [2.24, 0.38, 0.45], [7.6, 3.3, 1.28], [2.01, 8.73, 2.63], [4.96, 4.43, 6.0], [7.28, 4.11, 4.6], [2.59, 3.13, 5.36], [1.83, 4.32, 5.26], [4.21, 2.16, 4.02]], "N": [[1.17, 3.24, 7.06], [1.14, 5.55, 8.26], [7.68, 2.29, 6.39], [5.41, 6.18, 6.75], [3.37, 8.9, 5.35], [6.59, 7.16, 2.22], [0.22, 2.82, 4.55], [7.62, 2.29, 1.2], [3.33, 8.37, 7.71], [8.7, 4.72, 5.91], [2.13, 3.12, 2.98], [8.37, 5.98, 3.46], [0.83, 1.39, 2.14], [0.89, 7.94, 8.45], [7.71, 6.4, 8.71], [1.64, 0.64, 6.79], [3.74, 8.28, 2.89], [2.79, 7.16, 0.85], [1.9, 1.15, 4.23], [3.13, 2.45, 5.92], [7.08, 2.15, 3.91], [1.27, 5.67, 1.85], [7.74, 8.65, 0.97], [8.08, 4.0, 8.17], [3.12, 4.73, 0.27], [5.18, 7.78, 0.12], [4.94, 3.94, 5.09], [6.15, 4.82, 2.95]]}}, "density": {"method": "It's an input.", "g_per_cm3": 2.38}, "pressure": {"method": "The static pressure at that density, in r²SCAN+rVV10 by our DFT code.", "known_error": "It was within 1.5 GPa of VASP's in 19 films. It depends on the quench, and isn't a prediction of a deposited film's stress.", "caution": "Some of these results are doubtful; see the notes after them.", "gpa": 38.5, "notes_on_the_results": {"caution": ["At this density the quenched network is strongly compressed, so the values below aren't those of a film that is free of stress."]}}, "thermal_conductivity": {"method": "Calculated by the harmonic theory of Allen and Feldman, in r²SCAN+rVV10 without spin, by our plane-wave PAW DFT code. That relaxed the cell's atoms again at its volume, to 0.003 eV/Å, and found its force constants by perturbation theory, at 500 eV and the k-point (¼, ¼, ¼). They were interpolated to 4×4×4 wavevectors, with the long-ranged forces of the Born charges. A mode's diffusivity sums its couplings to the others by the heat flux, and we gave that sum's delta function a Gaussian's standard deviation of 2.3 meV, which is four spacings of the lower half of the modes. The modes have Bose–Einstein statistics, and the structure is frozen at every temperature. Anharmonicity, the long free paths of sound waves, any electrons' heat and a film's interfaces are left out.", "known_error": "It failed its check, and can read far too low. For 17 films of silicon nitride, silicon and carbon at room temperature, it gave a median 0.7 of the measured value, and 0.4 to 1.0 for eight in ten. It told them apart no better than one constant does. Hydrogenated silicon came out at a third of the measured value, and a bulk diamond-like carbon at under a tenth. Three carbon films read 0.8 to 1.5 at room temperature, and 0.4 to 0.9 at 100 K.", "cautions": ["Some of these results are doubtful; see the notes after them."], "at_300_k_w_per_m_k": 1.48, "along_x_y_and_z_at_300_k_w_per_m_k": [1.61, 1.4, 1.43], "by_temperature_w_per_m_k": {"100 K": 0.432, "150 K": 0.75, "200 K": 1.03, "250 K": 1.28, "300 K": 1.48, "400 K": 1.8, "500 K": 2.02, "600 K": 2.18}, "notes_on_the_results": {"cautions": ["In this cell, halving or doubling the Gaussian changes the value at 100 K by 27%."]}}, "dielectric_response": {"method": "Perturbation theory in r²SCAN+rVV10 by our DFT code, on a shifted 2×2×2 mesh, with the ions' part from the harmonic modes at Γ. One soft mode can dominate that part in a cell.", "known_error": "These weren't checked against measurements, and defect levels in a quenched cell's gap can inflate them. In 16 cells the electronic constant was a median 7% above that of a method in VASP, and the static one 11%.", "electronic_dielectric_constant": 4.43, "static_dielectric_constant": 6.44, "mean_born_charges_e": {"B": 1.51, "C": -0.69, "H": 0.15, "N": -1.64}}, "notes_on_the_results": {"remarks": ["The cells together hold free molecules, which a real film might lose: 1 C2H6."]}, "run_times": ["r²SCAN+rVV10 relaxation, perturbation theory with a field and Allen–Feldman sums in our DFT code (154 atoms): 574 s on 16 vCPUs (AMD EPYC)."]}